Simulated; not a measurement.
{"title": "Selective deposition: binding and first reactions of CCTBA [dicobalt hexacarbonyl tert-butylacetylene] on methylated amorphous SiO₂ (a model of SiOCH), with 2.8 Si–CH₃ and 1.4 OH per nm²", "notation": "A star marks what is bound to the surface. ·H marks a molecule or ligand that has taken up a hydrogen. CO is carbonyl.", "series": [{"series": "Selective deposition: CCTBA [dicobalt hexacarbonyl tert-butylacetylene] on each surface", "what_changes": "the surface"}, {"series": "Selective deposition: each precursor on methylated amorphous SiO₂ (a model of SiOCH), with 2.8 Si–CH₃ and 1.4 OH per nm²", "what_changes": "the precursor"}], "method": {"slab": "The slab was cut from a glass that the learned potential PET-MAD-S 1.6 quenched from the melt, and that r²SCAN+rVV10 relaxed to zero stress. Its lower part is held, and the cut bonds there are capped with H or OH. That potential chose which silanols to condense, and CH₃ then took the place of four of the six OH that were left. One OH lies in the open, and the other is sheltered, on a Si that also bears a CH₃. r²SCAN+rVV10 relaxed that, and found none of a learned potential's annealed forms lower. For this record DFT relaxed all but the 34 held atoms of the slab's 109 (Si₂₉C₄H₂₀O₅₆), in a periodic cell of 12.05 by 12.04 Å at 91° (1.45 nm²) that is 35 Å high.", "dft": "Plane-wave PAW DFT in our DFT code, with a cutoff of 540 eV (around which the plane waves fade out), the Γ point alone, Gaussian smearing of 0.01 eV and a dipole correction. Each gas is one molecule in a box, at the same cutoff. Structures were converged on r²SCAN+rVV10's own forces, to 0.03 eV/Å unless a doubt says otherwise, by our optimiser, in which a learned potential only chooses the next point. Each energy is then a single point with a search for lower electronic states, magnetic ones included. The values in HSE06-D3(BJ), optB88-vdW, rev-vdW-DF2 and ωB97M-V are such single points on r²SCAN+rVV10's structures, and not those methods' own minima or saddles.", "search_for_poses": "Poses of the whole molecule were proposed by the learned potential PET-MAD-S 1.6.0 and another learned potential, from 240 starts and by brief heating. DFT relaxed 6 of the lowest. The bound state is the lowest that stayed whole, of those and of the reactions' own starts, and a lower one may exist.", "search_for_reactions": "The sorts of reaction were chosen by rule, from the molecule's groups and the face's sites. Each was searched with the potential PET-MAD (PET-MAD-S 1.6, learned from r²SCAN without spin), with D3(BJ) added, from many docked starts at a few sites of each kind and from the lowest poses, by climbing from half-made bonds and by driving them. A second search with a learned potential proposed further paths. DFT followed the likeliest paths of the likeliest sorts, going by their tops and by how firmly their products are held. A product is its own path's, where one was joined, and a lower one may lie at another site. No barrier was searched for between the gas, the bound state and a path's own start. A lower path, or another reaction altogether, may exist.", "warnings": "The optimiser's points go through the program's interface for dynamics, which can warn of a trajectory's energy whenever the search jumps to an unrelated structure. A real change of electronic state at a given structure shows against its single point, and is then listed as a doubt.", "states": "All of these are r²SCAN+rVV10's, unless a key names another method. An atom's number is its place in the cell, and a bonded neighbour is any atom within about 1.3 times the sum of the covalent radii, which at a saddle can be a mere contact. An imaginary wavenumber is from DFT's curvature along a direction that the optimiser's model gave, so its size is a lower limit. Atoms' moments are Hirshfeld's. A slab's gap and edges are those of the whole thin slab at its k-points, surface states and underside included, so they aren't the material's own. Where a molecule has no bound empty level, its LUMO is a state of its box. The dipole is the whole cell's, and is positive where its positive end is on top. Positions are those of the molecule and the atoms that hold it, with the vacuum along +z."}, "known_errors": ["This method's transition states missed our check against measurements: r²SCAN+rVV10 put 18 of 19, mostly of small molecules on silicon and metals, lower against the gas than experiments do, and was off by 0.38 eV on average (76% of their mean size, or 3.7 decades in a rate at 250 °C), and rev-vdW-DF2 by 0.30 eV (59%). A second check judged r²SCAN+rVV10's mean errors by pass marks that we fixed beforehand. Its measurements are mostly of small molecules, and its desorptions mostly of weakly bound ones, near 200 K. The 55 free-energy barriers to desorption from metals were 22% off, mostly too high, which passes, but is no better than guessing one value for all (rev-vdW-DF2 was 30% off, mostly too low, and misses). Without Au and Ag r²SCAN+rVV10's error is 32%, which would miss. The 31 on bare oxides and graphite were 18% off, which passes (rev-vdW-DF2 was 29% off, and misses). The 20 prefactors of desorption were 1.5 decades off, mostly too high, which only just passes, but is no better than guessing one value for all. The 16 free-energy barriers to a first reaction on metals were 26% off, mostly too low, which misses (rev-vdW-DF2 was 26% off, mostly too low, and misses). The 14 free-energy barriers to a layer's decomposition on metals were 51% off, mostly too high, which misses, and is no better than guessing one value for all (rev-vdW-DF2 was 50% off, and misses). The worst was four times too high, in a perfect layer that left its fragments no free site, and 3 more layers gave no value. The 10 chances that a precursor reacts at a collision were 4.2 decades off, too high in 8, which misses, and is no better than guessing one value for all (rev-vdW-DF2 was 4.0 decades off, too high in 8, and misses). About half of those references are our estimates from the dose that saturates a face, whereas the calculation is for its best site. The 12 chances that H₂ or CH₄ reacts at a collision with a metal were 1.6 decades off, too high in 12, which passes (rev-vdW-DF2 was 1.0 decades off, too high in 10, and passes). The 43 full layers' densities were 27% off, which misses. On metals the outcome was right for 42 of 43 molecules that react on heating, and 18 of 27 that leave whole, which misses. Another 5 of its slowest cases hadn't ended. No rate was checked for a precursor of Mo, Ru or Hf, on a native oxide, or for any precursor on a layer.", "In r²SCAN+rVV10, 39 bound states moved by 0.02 eV on average (1% of the binding), and by 0.2 eV at most. The tops of 34 fastest reactions moved by 0.11 eV (11% of the barrier): four were lower by 0.1 to 0.5 eV, and three were higher, the worst by 0.8 and 1.2 eV. Once a slower reaction's top fell by 0.5 eV, which made it the fastest. Both searches share their potentials and their rules for sites, so they can miss the same path.", "Four cases with cobalt's spin, three of them on its oxide, were repeated in VASP as r²SCAN+rVV10 single points. Of their 14 energies, 12 agree within 0.03 eV (by 1% of their mean size, on average). The other two are 0.4 and 1.1 eV higher in VASP (32% and 24%), which kept another spin in the first, and probably another electronic state in the second. Two repeats on the metal didn't finish.", "Outside the rates, energies are electronic ones, extrapolated to no smearing, with no zero-point, thermal or entropy terms and no spin–orbit coupling. They hold for this slab and coverage, and the slab's size wasn't varied for this case.", "The face is one ideal slab, without steps, defects or impurities other than any that its description names, and it carries one such molecule in each cell.", "These are calculated steps on ideal slabs, and no forecast of whether or where a film grows, even where the methods agree. A rule that we built on such steps called 22 of 50 published cases of selective deposition rightly (44%), where always saying “no selectivity” gets 25.", "The SiOCH slab may not be in its lowest form. "], "doubts": ["This is one patch of 1.5 nm² of one glass, whose sites differ from each other and from other patches'. It has strained small rings, and hollows about 5 Å deep. Its methyls are all on top, where a real low-k film also has them inside, and often pores."], "binding": {"value": {"quantity": "adsorption energy, which is negative where it binds. With its sign turned it's the barrier to desorption, if none lies in the way of adsorption", "eV": {"r²SCAN+rVV10": -0.75, "HSE06-D3(BJ)": -0.85, "optB88-vdW": -0.97, "rev-vdW-DF2": -0.66, "ωB97M-V": -0.82}, "agreement": "The slab's 5 methods with dispersion agree on the sign, and span 0.31 eV, or 41% of r²SCAN+rVV10's value."}, "relaxed_poses_above_the_lowest_in_r²SCAN+rVV10_eV": "0.00, 0.01, 0.01, 0.04, 0.07, 0.07. These are the relaxations' own energies, before any search for a lower magnetic state.", "held_by": "no bond or hydrogen bond, going by distances", "shortest_distances_Å": {"its Co to the face's H": 2.62}, "states": {"the surface alone": {"bonded_neighbours_Å": {"H107": "O106 0.96"}, "bader_charges_e": {"H107": 0.61}, "gap_eV": {"r²SCAN+rVV10": 6.29, "HSE06-D3(BJ)": 7.33}, "band_edges_from_the_vacuum_eV": {"r²SCAN+rVV10": {"highest_filled": -7.73, "lowest_empty": -1.43}, "HSE06-D3(BJ)": {"highest_filled": -8.57, "lowest_empty": -1.24}}, "dipole_e_Å": -0.13}, "the free molecule": {"bonded_neighbours_Å": {"C115": "H139 1.08, C114 1.34, Co123 1.94, Co116 1.94", "Co116": "C121 1.75, C117 1.78, C119 1.78, C115 1.94, C114 1.97, Co123 2.45"}, "bader_charges_e": {"C115": -0.32, "Co116": 0.66}, "homo_lumo_gap_eV": {"r²SCAN+rVV10": 2.75, "HSE06-D3(BJ)": 3.96}}, "the bound molecule": {"bonded_neighbours_Å": {"H107": "O106 0.96", "C115": "H139 1.08, C114 1.34, Co123 1.94, Co116 1.96", "Co116": "C121 1.76, C117 1.78, C119 1.79, C115 1.96, C114 1.98, Co123 2.45"}, "bader_charges_e": {"H107": 0.61, "C115": -0.34, "Co116": 0.64, "sum over the atoms from the gas": 0.02}, "gap_eV": {"r²SCAN+rVV10": 2.71, "HSE06-D3(BJ)": 3.91}, "dipole_e_Å": -0.25}}, "vibrations": {"method": "r²SCAN+rVV10, harmonic, with imaginary wavenumbers written as negative", "moving_atoms": "C12H10Co2O6", "zero_point_energy_less_the_reactants_eV": 0.02, "wavenumbers_per_cm": [3221, 3118, 3114, 3100, 3099, 3095, 3089, 3024, 3018, 3015, 2134, 2093, 2080, 2066, 2054, 2044, 1564, 1505, 1494, 1491, 1476, 1472, 1468, 1411, 1382, 1378, 1235, 1223, 1211, 1042, 1035, 960, 942, 931, 910, 875, 821, 769, 622, 622, 586, 572, 569, 562, 556, 550, 539, 526, 523, 506, 502, 501, 488, 471, 466, 448, 441, 423, 417, 386, 385, 376, 354, 321, 293, 265, 255, 233, 216, 178, 146, 118, 104, 100, 99, 94, 92, 87, 78, 77, 74, 69, 59, 45, 45, 37, 28, 21, 14, 12]}, "positions_Å": "O106 10.94 25.06 15.75; H107 11.05 24.41 16.45; C110 15.16 24.92 17.72; C111 14.92 23.75 18.69; C112 15.95 22.65 18.41; C113 15.05 24.22 20.14; C114 13.55 23.19 18.43; C115 12.69 22.93 17.43; Co116 11.71 23.75 18.90; C117 11.74 23.77 20.68; O118 11.77 23.78 21.82; C119 10.00 23.46 18.46; O120 8.91 23.29 18.16; C121 11.84 25.48 18.65; O122 11.91 26.61 18.54; Co123 12.63 21.48 18.72; C124 13.70 20.35 17.92; O125 14.38 19.59 17.41; C126 13.06 21.13 20.42; O127 13.37 20.90 21.49; C128 11.09 20.65 18.35; O129 10.11 20.12 18.09; H130 16.16 25.33 17.89; H131 14.43 25.72 17.87; H132 15.11 24.58 16.68; H133 15.85 22.26 17.40; H134 16.96 23.07 18.51; H135 15.85 21.83 19.12; H136 14.37 25.05 20.34; H137 14.84 23.41 20.84; H138 16.07 24.57 20.32; H139 12.65 22.95 16.35"}, "notes_on_the_binding": ["In ωB97M-V the atoms' moments differ much from r²SCAN+rVV10's in the free molecule and the bound molecule."], "reactions": [{"sort": "loss of its CO to the gas", "equation": "CCTBA → Co₂(CO)₅(C₆H₁₀)* + CO", "outcome": "DFT joined no sound path from the reactants to the product. Nor did it find a saddle near the proposed top.", "doubts": ["Some of these results are doubtful; see the notes after them."], "values": [{"quantity": "barrier, from the bound molecule to the constrained top", "eV": {"HSE06-D3(BJ)": 1.35, "optB88-vdW": 1.44, "rev-vdW-DF2": 1.48, "ωB97M-V": 1.26}}, {"quantity": "energy of the constrained top, from the reactants apart", "eV": {"HSE06-D3(BJ)": 0.5, "optB88-vdW": 0.47, "rev-vdW-DF2": 0.82, "ωB97M-V": 0.44}}, {"quantity": "reaction energy with the by-product in the gas, from the reactants apart", "eV": {"r²SCAN+rVV10": 0.89, "HSE06-D3(BJ)": 0.47, "optB88-vdW": 0.61, "rev-vdW-DF2": 0.95, "ωB97M-V": 0.23}, "agreement": "The slab's 5 methods with dispersion agree on the sign, and span 0.72 eV, or 81% of r²SCAN+rVV10's value."}], "notes": ["In HSE06-D3(BJ) the atoms' moments differ much from r²SCAN+rVV10's in the surface after the step and the constrained top.", "In ωB97M-V the atoms' moments differ much from r²SCAN+rVV10's in the arriving gas, the surface after the step and the constrained top."], "states": [{"state": "the constrained top", "lengths_Å": {"Co116–O106": 2.67, "Co116–C117": 5.4}, "bonded_neighbours_Å": {"O106": "H107 0.97, Si71 1.62", "Co116": "C121 1.74, C119 1.76, C115 1.90, C114 1.96, Co123 2.37", "C117": "O118 1.13"}, "bader_charges_e": {"O106": -1.45, "Co116": 0.69, "C117": 1.21}, "gap_eV": {"r²SCAN+rVV10": 2.41, "HSE06-D3(BJ)": 3.28}, "dipole_e_Å": -0.4}, {"state": "the surface after the step", "is": "a minimum", "lengths_Å": {"Co116–O106": 2.07}, "bonded_neighbours_Å": {"O106": "H107 0.97, Si71 1.64, Co116 2.07", "Co116": "C119 1.77, C117 1.78, C115 1.93, C114 1.94, O106 2.07, Co123 2.42"}, "bader_charges_e": {"O106": -1.42, "Co116": 0.73}, "gap_eV": {"r²SCAN+rVV10": 2.08, "HSE06-D3(BJ)": 3.17}, "band_edges_from_the_vacuum_eV": {"r²SCAN+rVV10": {"highest_filled": -5.87, "lowest_empty": -3.79}, "HSE06-D3(BJ)": {"highest_filled": -6.24, "lowest_empty": -3.07}}, "dipole_e_Å": -0.89}], "positions_Å": {"the constrained top": "Si71 10.32 0.68 14.47; O106 11.23 0.84 15.80; H107 11.68 0.05 16.12; C110 16.58 0.65 17.99; C111 15.61 0.05 19.01; C112 15.98 -1.42 19.27; C113 15.68 0.85 20.31; C114 14.24 0.07 18.42; C115 13.56 -0.39 17.36; Co116 13.10 1.44 17.61; C117 14.52 3.41 22.42; O118 14.49 2.75 23.34; C119 12.65 2.79 18.64; O120 12.42 3.64 19.37; C121 14.09 2.25 16.43; O122 14.76 2.77 15.66; Co123 12.43 -0.36 19.00; C124 12.50 -2.09 19.36; O125 12.55 -3.21 19.56; C126 12.43 0.39 20.60; O127 12.40 0.88 21.64; C128 10.72 -0.15 18.54; O129 9.61 0.01 18.32; H130 17.61 0.53 18.35; H131 16.40 1.72 17.85; H132 16.50 0.16 17.02; H133 15.95 -1.99 18.34; H134 16.99 -1.47 19.68; H135 15.30 -1.88 19.98; H136 15.32 1.87 20.16; H137 15.08 0.39 21.10; H138 16.71 0.91 20.66; H139 13.75 -1.10 16.56", "the surface after the step": "Si71 10.29 0.72 14.47; O106 11.21 0.98 15.81; H107 12.16 1.01 15.70; C110 14.26 0.83 16.55; C111 14.09 0.17 17.94; C112 15.06 -1.01 18.05; C113 14.40 1.20 19.02; C114 12.67 -0.33 18.04; C115 11.86 -1.29 17.55; Co116 10.89 0.36 17.76; C117 10.94 1.97 18.52; O118 10.96 2.99 19.05; C119 9.17 -0.03 17.73; O120 8.05 -0.30 17.85; Co123 11.62 -1.17 19.48; C124 12.74 -2.36 20.11; O125 13.45 -3.16 20.53; C126 11.69 0.04 20.78; O127 11.72 0.84 21.60; C128 10.12 -2.13 19.63; O129 9.17 -2.76 19.69; H130 15.31 1.08 16.38; H131 13.69 1.76 16.49; H132 13.96 0.14 15.76; H133 14.84 -1.78 17.31; H134 16.09 -0.66 17.89; H135 15.01 -1.45 19.05; H136 13.70 2.04 18.98; H137 14.33 0.75 20.01; H138 15.41 1.59 18.89; H139 11.82 -2.14 16.88"}, "notes_on_the_results": {"doubts": ["Its top is no saddle, but a structure on the way that stands in for one, so it's rough."]}}, {"sort": "addition of the face's O–H to its C₆H₁₀ ligand and its Co2", "equation": "O–H* + CCTBA → O–Co₂(CO)₆(C₆H₁₀·H)*", "outcome": "All the structures that it had calculated, on any proposed path, were then linked to their near neighbours. The top that is given is the highest structure on the lowest such chain from the whole molecule to a product of this sort, perhaps at another site. That product is the one given on the surface. Any doubts or notes on a saddle or a path are the first search's.", "doubts": ["Its top is the highest structure on the lowest way through all that DFT's search calculated, and may be no true saddle."], "values": [{"quantity": "barrier, from the bound molecule to the approximate top", "eV": {"r²SCAN+rVV10": 1.55, "HSE06-D3(BJ)": 1.56, "optB88-vdW": 1.5, "rev-vdW-DF2": 1.51, "ωB97M-V": 1.58}, "agreement": "The slab's 5 methods with dispersion span 0.08 eV, or 5% of r²SCAN+rVV10's value."}, {"quantity": "energy of the approximate top, from the reactants apart", "eV": {"r²SCAN+rVV10": 0.8, "HSE06-D3(BJ)": 0.71, "optB88-vdW": 0.52, "rev-vdW-DF2": 0.85, "ωB97M-V": 0.76}, "agreement": "The slab's 5 methods with dispersion agree on the sign, and span 0.33 eV, or 41% of r²SCAN+rVV10's value."}, {"quantity": "reaction energy with all the products on the surface, from the reactants apart", "eV": {"r²SCAN+rVV10": 0.18, "HSE06-D3(BJ)": 0.02, "optB88-vdW": -0.05, "rev-vdW-DF2": 0.4, "ωB97M-V": -0.22}, "agreement": "The slab's 5 methods with dispersion disagree on the sign, and span 0.62 eV, or 344% of r²SCAN+rVV10's value."}], "notes": ["In ωB97M-V the atoms' moments differ much from r²SCAN+rVV10's in the arriving gas, the path's start, saddle 1 and the approximate top."], "states": [{"state": "the approximate top", "lengths_Å": {"H107–C115": 1.23, "Co116–O106": 2.84, "O106–H107": 1.52, "Co116–C115": 2.03}, "bonded_neighbours_Å": {"O106": "Si71 1.59", "H107": "C115 1.23", "C115": "H139 1.09, H107 1.23, C114 1.40, Co123 1.97, Co116 2.03", "Co116": "C117 1.74, C121 1.77, C114 1.89, C119 1.89, C115 2.03, Co123 2.46"}, "bader_charges_e": {"O106": -1.44, "H107": 0.34, "C115": -0.44, "Co116": 0.74}, "gap_eV": {"r²SCAN+rVV10": 2.57, "HSE06-D3(BJ)": 3.64}, "dipole_e_Å": 0.15}, {"state": "the products together on the surface", "bonded_neighbours_Å": {"O106": "Si71 1.58, Co116 1.94", "H107": "C115 1.08", "C115": "H107 1.08, H139 1.08, C114 1.40, Co123 2.09", "Co116": "C117 1.73, C121 1.79, C119 1.81, C114 2.03, O106 1.94, Co123 2.51"}, "bader_charges_e": {"O106": -1.45, "H107": 0.11, "C115": -0.13, "Co116": 0.88}, "gap_eV": {"r²SCAN+rVV10": 2.17, "HSE06-D3(BJ)": 3.59}, "dipole_e_Å": -0.05}]}], "rates": {"about": "Rates are by transition-state theory, from each named method's energies on r²SCAN+rVV10's structures, with a value for each temperature. The spread is the range of the methods' logarithms. rev-vdW-DF2 and optB88-vdW are close kin, so their agreement shows little. Gases are ideal, with their translation, rigid rotation, symmetry number and spin. Calculated vibrations are r²SCAN+rVV10's harmonic ones, of the whole molecule and of the surface's light atoms that it engages. A small imaginary one counts as real, and any under 50 cm⁻¹ is raised to that. Estimated vibrations come from a rule of ours, which turns a gas's rigid motions into soft vibrations and is fitted to calculated ones, so their prefactors are only typical ones. On 919 calculated states, most of them outside that fit, it misses the free energy's thermal part by 12% on average (about 13-fold in a rate at 280 °C), and by far more with bulky ligands, so it's shifted to match a like calculated state where there is one. Every site is taken to cover 0.2 nm², to match the calculated one, to ignore its neighbours and to trap each molecule that strikes it while it's empty. Desorption follows from that by detailed balance. “At once” marks a constant over kT/h, about 10¹³ s⁻¹, where this theory fails and no spread is given. A reaction's rate is how fast an unreacted site is converted for good, if that were its only reaction. A product can fall back until its by-product leaves, or until a further step uses it up, which is assumed to take a second. Only the time that a site spends unreacted is counted, so a rate can exceed that step's. The rate includes the wait for a molecule, so it can't exceed the collisions, and methods that all reach that limit may still differ on the barrier. Tunnelling, other conformers and a weakly bound molecule's free gliding are left out, so the spread isn't the whole error. These are single steps on an ideal face, and not rates of growth.", "celsius": [150, 250, 350, 450], "gas_pressure_Pa": 10, "log10_collisions_with_a_site_per_second": [4.1, 4.1, 4.0, 4.0], "the_whole_molecule": {"vibrations": "calculated", "entropy_of_adsorption_J_per_mol_K_at_250_C_and_1_bar": -204, "desorption": {"log10_prefactor_per_second_at_250_C": 18.5, "arrhenius_activation_energy_eV_at_250_C": {"r²SCAN+rVV10": 0.64, "optB88-vdW": 0.86, "HSE06-D3(BJ)": 0.74, "ωB97M-V": 0.71}, "log10_rate_constant_per_second": {"r²SCAN+rVV10": [10.8, 12.3, "at once", "at once"], "rev-vdW-DF2": [12.0, "at once", "at once", "at once"], "optB88-vdW": [8.2, 10.2, 11.5, 12.4], "HSE06-D3(BJ)": [9.7, 11.4, 12.5, "at once"], "ωB97M-V": [10.1, 11.7, 12.8, "at once"], "spread": [3.8, null, null, null]}}, "log10_share_of_sites_taken_if_it_did_not_react": {"r²SCAN+rVV10": [-6.7, -8.2, -9.2, -10.0], "rev-vdW-DF2": [-7.9, -9.2, -10.0, -10.6], "optB88-vdW": [-4.1, -6.1, -7.5, -8.4], "HSE06-D3(BJ)": [-5.5, -7.3, -8.5, -9.3], "ωB97M-V": [-5.9, -7.6, -8.7, -9.5], "spread": [3.8, 3.1, 2.5, 2.2]}}, "reactions": [{"equation": "CCTBA → Co₂(CO)₅(C₆H₁₀)* + CO", "note": "A constrained structure stands in for its transition state, so its rate is rough.", "vibrations": "calculated and estimated", "over_its_transition_state_from_the_bound_molecule": {"log10_prefactor_per_second_at_250_C": 11.4, "arrhenius_activation_energy_eV_at_250_C": {"r²SCAN+rVV10": 1.64, "rev-vdW-DF2": 1.52, "optB88-vdW": 1.49, "HSE06-D3(BJ)": 1.4, "ωB97M-V": 1.31}, "log10_rate_constant_per_second": {"r²SCAN+rVV10": [0.0], "rev-vdW-DF2": [-6.7, -3.3, -0.9, 0.8], "optB88-vdW": [-6.3, -2.9, -0.6, 1.0], "HSE06-D3(BJ)": [-5.3, -2.1, 0.1, 1.7], "ωB97M-V": [-4.2, -1.2, 0.8, 2.3]}}, "log10_chance_that_a_colliding_molecule_reacts_before_it_leaves": {"rev-vdW-DF2": [-18.7, -16.5, -15.0, -13.9], "optB88-vdW": [-14.5, -13.1, -12.1, -11.4], "HSE06-D3(BJ)": [-13.5, -12.4, -11.6], "ωB97M-V": [-14.2, -12.9, -11.9, -11.2]}, "log10_rate_per_site_per_second_if_it_were_the_only_reaction": {"rev-vdW-DF2": [-14.6, -12.4, -11.0, -9.8], "optB88-vdW": [-10.4, -9.0, -8.1, -7.4], "HSE06-D3(BJ)": [-10.8, -9.4, -8.4, -7.6], "ωB97M-V": [-10.1, -8.8, -7.9, -7.2]}}, {"equation": "O–H* + CCTBA → O–Co₂(CO)₆(C₆H₁₀·H)*", "note": "An approximate top stands in for its transition state, so its rate is rough. By r²SCAN+rVV10 at 150 °C its product mostly falls back, so its rate rests on the assumed further step, and would be higher if that is quicker.", "vibrations": "calculated", "over_its_transition_state_from_the_bound_molecule": {"log10_prefactor_per_second_at_250_C": 11.2, "log10_rate_constant_per_second": {"r²SCAN+rVV10": [-5.9, -2.6, -0.4, 1.2], "rev-vdW-DF2": [-5.3, -2.2, 0.0, 1.5], "optB88-vdW": [-5.2, -2.1, 0.1], "HSE06-D3(BJ)": [-6.0, -2.7, -0.4, 1.2], "ωB97M-V": [-6.2, -2.8, -0.6, 1.1]}}, "log10_rate_per_site_per_second_if_it_were_the_only_reaction": {"r²SCAN+rVV10": [-20.0, -19.4, -18.9, -18.6], "rev-vdW-DF2": [-22.6, -21.5, -20.7, -20.1], "optB88-vdW": [-17.2, -17.1, -17.0, -16.9], "HSE06-D3(BJ)": [-18.1, -17.8, -17.6, -17.5], "ωB97M-V": [-15.5, -15.6, -15.8]}}]}, "run_times": ["placing of the adsorbate's starts, by geometry alone: 6 s on 4 vCPUs (AMD EPYC).", "relaxations with a learned potential, and not DFT, 2 runs (139 atoms): 3 to 66 s each on one shared H100.", "anneals by molecular dynamics, and relaxations with a learned potential, and not DFT, 3 runs (137 to 139 atoms): 36 to 57 s each on one shared H100.", "search for poses with the learned potential PET-MAD-S 1.6.0 and D3 (139 atoms): 2,042 s on 16 vCPUs (AMD EPYC).", "r²SCAN+rVV10 relaxation in our DFT code, with the learned potential PET-MAD choosing the steps, 14 runs (109 to 139 atoms): 38 to 553 s each on 16 vCPUs (AMD EPYC, Intel Xeon).", "r²SCAN+rVV10 single point in our DFT code, with a search for lower electronic states, 16 runs (109 to 139 atoms): 51 to 518 s each on 16 vCPUs (AMD EPYC, Intel Xeon).", "r²SCAN+rVV10 relaxation of a molecule in our DFT code, with the learned potential PET-MAD choosing the steps (30 atoms): 45 s on 16 vCPUs (AMD EPYC).", "r²SCAN+rVV10 single point of a molecule in our DFT code, with a search for lower electronic states (30 atoms): 85 s on 16 vCPUs (AMD EPYC).", "search for the step's paths with the learned potential PET-MAD and D3(BJ), 2 runs (139 atoms): 4,531 to 8,189 s each on 16 vCPUs (AMD EPYC).", "first guesses at the step's saddles with the learned potential PET-MAD and D3(BJ), 2 runs (139 atoms): 358 to 667 s each on 16 vCPUs (AMD EPYC, Intel Xeon).", "searches for saddles and their ends with a learned potential, and not DFT, 6 runs (139 atoms): 27 to 433 s each on one shared H100.", "turning groups about their bonds, with no energies, 2 runs: 3 to 4 s each on 4 vCPUs (AMD EPYC, Intel Xeon).", "checks of the proposed structures with the learned potential PET-MAD and D3(BJ), 2 runs (139 atoms): 281 to 387 s each on 8 vCPUs (AMD EPYC).", "r²SCAN+rVV10 search for saddles and their ends in our DFT code, with the learned potential PET-MAD choosing the steps, 2 runs (139 atoms): 5,030 to 6,030 s each on 32 vCPUs (AMD EPYC).", "r²SCAN+rVV10 search for saddles and their ends in our DFT code, with the learned potential PET-MAD choosing the steps, 2 runs (139 atoms): 1,328 to 4,974 s each on 16 vCPUs (Intel Xeon).", "rev-vdW-DF2 single point of a molecule in our DFT code, with a search for lower electronic states (30 atoms): 55 s on 16 vCPUs (Intel Xeon).", "optB88-vdW single point of a molecule in our DFT code, with a search for lower electronic states (30 atoms): 40 s on 16 vCPUs (Intel Xeon).", "HSE06-D3(BJ) single point of a molecule in our DFT code, with a search for lower electronic states (30 atoms): 585 s on 16 vCPUs (Intel Xeon).", "ωB97M-V single point of a molecule in our DFT code, with a search for lower electronic states (30 atoms): 1,501 s on 16 vCPUs (Intel Xeon).", "rev-vdW-DF2 single point in our DFT code, with a search for lower electronic states, 6 runs (109 to 139 atoms): 48 to 260 s each on 16 vCPUs (AMD EPYC, Intel Xeon).", "optB88-vdW single point in our DFT code, with a search for lower electronic states, 6 runs (109 to 139 atoms): 37 to 298 s each on 16 vCPUs (AMD EPYC, Intel Xeon).", "HSE06-D3(BJ) single point in our DFT code, with a search for lower electronic states (109 atoms): 16 s on one H200.", "ωB97M-V single point in our DFT code, with a search for lower electronic states (109 atoms): 30 s on one H200.", "rev-vdW-DF2 single points on 4 structures in our DFT code, with a search for lower electronic states (139 atoms): 762 s on 16 vCPUs (Intel Xeon).", "optB88-vdW single points on 4 structures in our DFT code, with a search for lower electronic states (139 atoms): 393 s on 16 vCPUs (AMD EPYC).", "HSE06-D3(BJ) single points on 4 structures in our DFT code, with a search for lower electronic states (139 atoms): 2,828 s on 16 vCPUs (AMD EPYC).", "a run of our DFT code that needed more memory, 6 runs (137 to 139 atoms): 781 to 2,832 s each on 16 vCPUs (AMD EPYC, Intel Xeon).", "ωB97M-V single points on 4 structures in our DFT code, with a search for lower electronic states (139 atoms): 29,853 s on 32 vCPUs (Intel Xeon).", "search for the lowest product with the learned potential PET-MAD and D3(BJ) (139 atoms): 846 s on 16 vCPUs (AMD EPYC).", "r²SCAN+rVV10 relaxation of a molecule in our DFT code, with the learned potential PET-MAD choosing the steps (2 atoms): 39 s on 8 vCPUs (Intel Xeon).", "r²SCAN+rVV10 single point of a molecule in our DFT code, with a search for lower electronic states (2 atoms): 53 s on 8 vCPUs (Intel Xeon).", "r²SCAN+rVV10 search near a path's top in our DFT code, with the learned potential PET-MAD choosing the steps (139 atoms): 216 s on 16 vCPUs (AMD EPYC).", "HSE06-D3(BJ) single point in our DFT code, with a search for lower electronic states, 5 runs (137 to 139 atoms): 526 to 1,355 s each on 16 vCPUs (AMD EPYC, Intel Xeon).", "ωB97M-V single point in our DFT code, with a search for lower electronic states, 5 runs (137 to 139 atoms): 1,936 to 3,063 s each on 32 vCPUs (AMD EPYC, Intel Xeon).", "rev-vdW-DF2 single point of a molecule in our DFT code, with a search for lower electronic states (2 atoms): 35 s on 8 vCPUs (Intel Xeon).", "optB88-vdW single point of a molecule in our DFT code, with a search for lower electronic states (2 atoms): 33 s on 8 vCPUs (Intel Xeon).", "HSE06-D3(BJ) single point of a molecule in our DFT code, with a search for lower electronic states (2 atoms): 31 s on 8 vCPUs (Intel Xeon).", "ωB97M-V single point of a molecule in our DFT code, with a search for lower electronic states (2 atoms): 93 s on 8 vCPUs (Intel Xeon).", "r²SCAN+rVV10 force constants by finite differences in our DFT code, 14 runs (30 to 139 atoms): 116 to 2,869 s each on 16 vCPUs (AMD EPYC, Intel Xeon).", "r²SCAN+rVV10 force constants by finite differences in our DFT code (2 atoms): 55 s on 8 vCPUs (AMD EPYC)."]}